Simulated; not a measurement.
{"material": "amorphous Ge₂₇As₁₉Se₅₄", "family": "selector and phase-change alloys", "design": {"base": "Se", "second": "Ge", "second_percent": 27, "third": "As", "third_percent": 19, "fourth": null, "fourth_percent": 0}, "nominal_atomic_percent": {"As": 19.0, "Ge": 27.0, "Se": 54.0}, "method": "One cell of this glass, which learned potentials quenched from the melt and DFT then relaxed. One cell's values scatter about the glass's. The melts were cooled under a load, which was chosen to bring six trial glasses near their measured densities. So fast a quench leaves more disorder than a real glass has, and the composition may really crystallise or unmix. VASP then calculated the cells in r²SCAN+rVV10 at one k-point, without spin. A cell counts as relaxed if no force is over 0.15 eV/Å. A learned potential proposes how the ions follow a strain or a field, and directions in which it slides are pinned. That can leave one cell's modulus a fifth too high. The moduli are Voigt's averages, an upper bound. Neighbours are counted within 0.4 Å of the sum of their covalent radii but not across four-membered rings, and their means are over the atoms. The mean bond length averages each kind of bond's median. The formation energy is from the elements' crystals and molecules, whose runs had their own cutoff and k-meshes, with no correction. The electrons' responses are plain r²SCAN's. The spectrum is of independent electrons on a finer mesh, with the empty bands raised by HSE06's shift. Tauc's line is fitted where α is 100,000 to 400,000 per cm. The index is at 1550 nm, from that spectrum alone. The index leaves out the defects' absorption, below the Tauc gap or under 0.25 eV in r²SCAN. A nearly gapless cell's index can be a fifth from the others'.", "check_against_measurements": {"summary": "Against measurements on chalcogenide films and glasses, this method's mean error, and its root-mean-square error in a change, were: density 3% low and 4% (32 cases, and 1 with no value); Young's modulus 14% low and 20% (32 cases); index 7% high and 11% (18 cases); dielectric constant κ 4% high and 24% (8 cases, and 2 with no value); Tauc gap 22% low and 29% (27 cases). Over amorphous materials of all sorts, they were 1% high and 2% for 50 bond lengths, and 1% high and 13% for 53 coordination numbers. Between like materials the Tauc gap did no better than predicting no change. There were too few cases to judge dielectric constant κ. No formation energy or thermal conductivity was compared.", "properties": {"density": {"bar": "met", "least_change_taken_as_resolved": "10%"}, "Young's modulus": {"bar": "missed, with an error in a change of 20%, against a bar of 13% and 44% for predicting no change", "least_change_taken_as_resolved": "22%"}, "refractive index": {"bar": "missed, with an error in a change of 11%, against a bar of 3.5% and 22% for predicting no change", "least_change_taken_as_resolved": "13%"}, "mean bond length": {"bar": "missed, with an error in a change of 2.7% among films, against a bar of 2% and 22% for predicting no change", "least_change_taken_as_resolved": "4%"}, "mean coordination number": {"bar": "missed, with an error in a change of 13% (15% among films), against a bar of 10% and 69% for predicting no change", "least_change_taken_as_resolved": "17%"}}, "failed": {"Tauc gap, between like materials": "an error in a change of 29%, against a bar of 9% and 24% for predicting no change"}}, "atoms_in_the_cell": {"As": 18, "Ge": 26, "Se": 52}, "density_g_per_cm3": 4.273, "youngs_modulus_gpa": 15.504, "mean_coordination": 2.688, "mean_bond_length_angstrom": 2.411, "formation_energy_ev_per_atom": -0.128, "bulk_modulus_gpa": 10.496, "shear_modulus_gpa": 6.183, "failures": [], "structure_from_the_learned_potential": {"cubic_cell_side_angstrom": 14.105, "positions_angstrom": {"As": [[0.236, 9.493, 13.881], [7.248, 2.875, 6.335], [1.904, 2.956, 3.826], [0.068, 9.125, 10.176], [2.171, 10.01, 12.454], [0.361, 3.939, 10.789], [8.786, 0.127, 12.27], [4.015, 13.264, 0.588], [6.281, 12.776, 1.526], [13.817, 12.572, 6.651], [12.805, 10.155, 12.05], [2.886, 6.002, 6.051], [10.87, 1.41, 12.873], [8.386, 3.722, 2.98], [7.825, 4.94, 5.063], [11.215, 7.356, 7.335], [1.036, 1.507, 7.476], [8.189, 5.683, 1.381]], "Ge": [[8.984, 9.83, 2.069], [11.733, 9.576, 3.996], [8.768, 5.386, 8.701], [12.335, 7.366, 10.329], [3.543, 4.868, 0.482], [12.981, 6.133, 4.327], [6.343, 1.02, 12.993], [3.298, 4.985, 3.85], [2.978, 11.137, 1.239], [9.074, 13.355, 9.939], [9.324, 8.088, 10.3], [8.434, 11.789, 4.424], [1.97, 11.841, 7.386], [6.537, 4.522, 14.005], [1.729, 0.394, 9.641], [0.749, 3.367, 1.643], [5.755, 7.673, 8.779], [0.228, 8.928, 6.215], [5.684, 5.655, 4.156], [7.226, 11.544, 13.69], [6.82, 10.451, 10.194], [2.572, 12.693, 4.137], [12.394, 1.104, 9.918], [11.768, 3.442, 1.619], [2.661, 3.159, 8.423], [8.348, 13.943, 6.573]], "Se": [[2.386, 9.529, 6.953], [3.651, 1.764, 10.087], [9.436, 1.889, 6.182], [8.062, 7.436, 7.734], [13.245, 1.599, 1.52], [2.614, 6.407, 2.042], [6.892, 8.298, 11.156], [4.871, 5.932, 12.976], [4.13, 4.031, 6.804], [0.318, 3.952, 5.226], [11.274, 8.297, 12.401], [13.629, 6.818, 7.094], [10.64, 7.529, 4.973], [13.21, 2.633, 8.286], [10.698, 3.899, 3.659], [7.212, 14.054, 8.651], [9.471, 12.204, 13.22], [9.575, 12.127, 2.384], [7.296, 3.158, 12.239], [10.783, 4.984, 7.477], [1.934, 8.016, 11.212], [10.853, 2.61, 10.823], [3.124, 0.271, 2.506], [7.335, 0.765, 1.144], [7.669, 9.292, 0.152], [5.089, 3.292, 1.396], [12.747, 10.454, 7.074], [13.351, 5.258, 1.513], [5.841, 11.937, 11.769], [1.794, 5.146, 9.393], [10.945, 8.569, 1.831], [6.784, 13.435, 4.868], [11.286, 13.349, 8.986], [0.633, 11.603, 0.902], [10.035, 3.294, 14.098], [5.614, 10.131, 8.23], [4.857, 7.354, 5.668], [13.138, 5.53, 11.767], [3.483, 13.268, 6.241], [0.042, 0.427, 11.367], [2.436, 12.222, 9.657], [9.255, 5.709, 10.966], [6.426, 6.976, 2.328], [9.112, 10.98, 9.833], [7.235, 3.622, 8.626], [3.502, 10.635, 3.484], [1.918, 3.373, 13.668], [0.036, 8.548, 3.861], [0.163, 12.625, 4.312], [7.67, 9.591, 4.062], [9.872, 12.172, 6.262], [3.744, 9.284, 0.027]]}}, "structure_relaxed_by_dft": {"cubic_cell_side_angstrom": 14.184, "positions_angstrom": {"As": [[0.271, 9.364, 13.946], [7.297, 2.95, 6.335], [1.967, 2.979, 3.883], [0.056, 9.029, 10.286], [2.172, 9.922, 12.478], [0.467, 3.891, 10.751], [8.822, 0.201, 12.306], [3.966, 13.233, 0.598], [6.231, 12.786, 1.562], [13.92, 12.638, 6.71], [12.856, 9.999, 12.152], [2.914, 6.053, 6.101], [10.899, 1.485, 12.887], [8.348, 3.735, 2.977], [7.891, 5.023, 5.052], [11.148, 7.454, 7.276], [1.065, 1.546, 7.499], [8.192, 5.702, 1.383]], "Ge": [[9.071, 9.951, 2.074], [11.855, 9.697, 4.014], [8.81, 5.453, 8.729], [12.424, 7.171, 10.323], [3.516, 4.931, 0.529], [13.046, 6.186, 4.391], [6.324, 0.995, 13.026], [3.331, 5.06, 3.876], [2.927, 11.114, 1.259], [9.18, 13.47, 9.976], [9.615, 8.12, 10.531], [8.43, 11.896, 4.428], [1.975, 11.875, 7.436], [6.518, 4.539, 14.127], [1.722, 0.407, 9.647], [0.772, 3.361, 1.721], [5.881, 7.746, 8.925], [0.198, 8.962, 6.32], [5.717, 5.789, 4.186], [7.271, 11.638, 13.794], [6.983, 10.52, 10.281], [2.592, 12.724, 4.176], [12.44, 1.159, 9.91], [11.822, 3.495, 1.625], [2.732, 3.186, 8.408], [8.402, 14.052, 6.597]], "Se": [[2.356, 9.541, 7.11], [3.642, 1.781, 10.115], [9.474, 1.93, 6.146], [8.073, 7.427, 7.684], [13.297, 1.636, 1.578], [2.55, 6.463, 2.09], [7.048, 8.367, 11.243], [4.865, 5.977, 13.097], [4.22, 4.083, 6.823], [0.416, 4.075, 5.259], [11.361, 8.06, 12.518], [13.627, 6.89, 7.219], [10.681, 7.639, 4.938], [13.367, 2.75, 8.382], [10.668, 4.085, 3.593], [7.281, 14.118, 8.69], [9.499, 12.4, 13.346], [9.596, 12.262, 2.406], [7.271, 3.176, 12.363], [10.814, 5.059, 7.471], [1.922, 7.862, 11.323], [10.876, 2.661, 10.807], [3.101, 0.214, 2.51], [7.209, 0.742, 1.137], [7.823, 9.385, 0.12], [5.059, 3.372, 1.489], [12.813, 10.548, 7.134], [13.47, 5.281, 1.65], [5.94, 11.999, 11.844], [1.836, 5.181, 9.333], [11.072, 8.752, 1.815], [6.808, 13.566, 4.9], [11.333, 13.537, 8.883], [0.578, 11.503, 0.878], [10.095, 3.357, 14.158], [5.726, 10.207, 8.342], [4.835, 7.47, 5.688], [13.27, 5.383, 11.8], [3.544, 13.233, 6.286], [14.18, 0.415, 11.345], [2.397, 12.305, 9.72], [9.294, 5.706, 11.022], [6.482, 7.085, 2.33], [9.28, 11.087, 9.926], [7.333, 3.641, 8.649], [3.448, 10.629, 3.522], [1.92, 3.404, 13.804], [0.068, 8.559, 3.948], [0.184, 12.751, 4.364], [7.701, 9.69, 4.051], [9.912, 12.267, 6.237], [3.777, 9.302, 0.021]]}}, "run_times": ["melt and quench on a learned NEP in LAMMPS, and an anneal on PET-MAD-S 1.6, 6 runs (96 to 104 atoms): 744 to 1,178 s each on 4 vCPUs (AMD EPYC, Intel Xeon).", "r²SCAN+rVV10 relaxation in VASP, 6 runs (96 to 104 atoms): 502 to 2,324 s each on 16 vCPUs (AMD EPYC, Intel Xeon).", "r²SCAN response to a field in VASP, 4 runs (96 to 104 atoms): 1,009 to 3,881 s each on 16 vCPUs (AMD EPYC, Intel Xeon).", "r²SCAN+rVV10 force constants in VASP, 4 runs (96 to 104 atoms): 433 to 728 s each on 16 vCPUs (AMD EPYC, Intel Xeon).", "r²SCAN+rVV10 elastic constants in VASP, 6 runs (96 to 104 atoms): 774 to 1,220 s each on 16 vCPUs (AMD EPYC).", "HSE06 levels in VASP, 4 runs (96 to 104 atoms): 167 to 208 s each on 16 vCPUs (AMD EPYC, Intel Xeon).", "r²SCAN optical spectrum in VASP, 4 runs (96 to 104 atoms): 348 to 628 s each on 16 vCPUs (AMD EPYC, Intel Xeon)."]}